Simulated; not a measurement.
{"formula": "YScMg2Ag4", "space_group": "R-3m", "property": "surface energy and work function", "of": {"face": "(0 1 -1 8)", "termination": "YScMg2Ag4, with YScMg2Ag4 at 2.43 Å beneath it as cut"}, "method": {"name": "r²SCAN on a slab", "program": "dft", "known_error": "In our r²SCAN tests, work functions were 0.2 eV too low on average and up to 0.7 (37 faces of 16 crystals), and five elements' mean surface energies within 21% of measurement; compounds' are untested."}, "notes": ["The surface stress is rough: in our test on one face of a metal, it went from 0.8 to 1.9 N/m with the mesh and the thickness.", "The slab is bare and stoichiometric. A learned potential (PET-OMat) chose its cut and starting positions, from which r²SCAN relaxed it. A reconstruction may have been missed, and no other thickness was tried."], "values": {"surface_energy_J_per_m2": 1.07, "work_function_eV": 3.61, "tensile_surface_stress_averaged_over_directions_N_per_m": 0.8, "outer_atoms_move_out_from_slab_middle_A": {"Ag": {"least": -0.18, "greatest": -0.02}, "Mg": -0.07, "Y": 0.12, "Sc": -0.12}}, "structure": {"cell": {"a": 4.816, "c": 23.899}, "sites": [["Y", "3a", 0, 0, 0], ["Sc", "3b", 0, 0, 0.5], ["Mg", "6c", 0, 0, 0.2478], ["Ag", "6c", 0, 0, 0.1278], ["Ag", "6c", 0, 0, 0.3806]], "relaxed_in": "r²SCAN", "starting_structure": "a calculated one from the Alexandria database", "slab": {"atoms": 40, "thickness_A": 12.1, "surface_cell": {"a": 4.82, "b": 13.68, "gamma": 90.0}}}, "ground_state": {"method": "r²SCAN", "program": "dft", "energy_above_hull_meV_per_atom": 4, "magnetic_order": "none"}, "notes_on_the_results": {"notes": ["The cut breaks 12.1 Mg–Ag (2.87 to 3.17 Å), 9.1 Ag–Ag (3.34 to 3.38 Å), 6.1 Sc–Ag (2.85 to 2.93 Å), 6.1 Sc–Mg (3.39 Å), 6.1 Y–Ag (3.00 to 3.05 Å) and 6.1 Y–Mg (3.45 Å) bonds per nm², for the two new faces together."]}, "run_times": {"this_property": ["The learned potential PET-OMat, first guess at the structure, which DFT may not use (8 atoms): 8 s on 4 vCPUs (AMD EPYC).", "The learned potential PET-OMat, screening and relaxations of candidate slabs, 3 runs (at most 112 atoms): from 22 s (1 face) to 2.2 min (15 faces) on 16 vCPUs, summing to 3.5 min.", "r²SCAN relaxation in a fixed cell, 5 runs (cell with vacuum): from 29 s (16 atoms, 64 k-points, 4 steps) to 3.4 min (48 atoms, 24 k-points, 6 steps) on 16 vCPUs, summing to 7.2 min.", "r²SCAN single point, 10 runs: from 11 s (16 atoms, 144 k-points, cell with vacuum) to 1.8 min (40 atoms, 48 k-points, cell with vacuum) on 16 vCPUs, summing to 9.5 min.", "Together these used 5.4 vCPU-hours.", "These runs were for 5 cuts of its faces together."]}}